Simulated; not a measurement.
{"formula": "SrYF5", "space_group": "C2/c", "property": "band gap under pressure", "method": {"name": "r²SCAN, from cells of slightly less and more volume with the shape and atoms relaxed, at 0 K", "program": "dft", "known_error": "In our tests of r²SCAN on nine mostly stiff crystals without moments, the gap's dE/d ln V was on average 1.0 eV from the measured one and its dE/dP 7 meV per GPa, though a soft crystal's error per GPa can be many times that."}, "notes": ["The remaining notes are on the crystal's structure and ground state.", "The gap of a halide in r²SCAN is typically 25 to 35% too narrow, by our tests."], "structure": {"cell": {"a": 4.289, "b": 15.66, "c": 5.673, "beta": 93.2}, "sites": [["Sr", "4e", 0, 0.1766, 0.25], ["Y", "4e", 0, 0.4239, 0.25], ["F", "4e", 0, 0.8757, 0.25], ["F", "8f", 0.0081, 0.3106, 0.0007], ["F", "8f", 0.2354, 0.4617, 0.6028]], "relaxed_in": "r²SCAN", "starting_structure": "a calculated one, made by putting other elements into a structure from the Materials Project or the Crystallography Open Database and relaxing it with the learned potential PET-OMat"}, "values": {"gap_slope_with_pressure_meV_per_GPa": 36.8, "gap_slope_with_log_volume_eV": -3.0, "least_direct_gap_slope_with_log_volume_eV": -3.0, "hydrostatic_bulk_modulus_GPa": 81.6}, "ground_state": {"method": "r²SCAN", "program": "dft", "energy_above_hull_meV_per_atom": 16, "band_gap_eV": 8.04, "magnetic_order": "none"}, "notes_on_the_results": {"notes": ["With 2% less and more volume (steps of 0.02 in ln V), and the shape and atoms relaxed, the pressure changes by +1.71 and −1.55 GPa, which is a bulk modulus of 81.6 GPa. Each 1% of volume changes a by 0.25%, b by 0.31% and c by 0.44%, and the angles too.", "The r²SCAN gap changes by +57 meV when squeezed and by −63 meV when stretched, so dE/d ln V is −3.00 eV and dE/dP is 36.8 meV per GPa.", "The gap stays direct, so the least direct gap has nearly the same slope."]}, "run_times": {"this_property": ["r²SCAN relaxation in a fixed cell, 7 runs (14 atoms, 216 k-points): from 12 s (2 steps) to 21 s (3 steps) on 16 vCPUs (AMD EPYC), summing to 2.0 min.", "r²SCAN single point with band energies, 3 runs (14 atoms, 48 k-points, bands at 64 k-points): 18 to 19 s each on 4 vCPUs (AMD EPYC), summing to 56 s.", "Together these used 37 vCPU-minutes."]}}